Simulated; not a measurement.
{"step": "Mo(OH)* → Mo* + OH*", "face": "tetragonal MoSi₂(112)", "about": "Part of a network of reactions for the thermal atomic layer deposition of MoSi2 on itself. The slab was cut from the crystal at rev-vdW-DF2's lattice (a = 3.215, c = 7.867 Å), and is 8.3 Å thick, with its lowest 57% of atoms held and Si outermost. In rev-vdW-DF2 it had the lowest surface energy of 19 endings of 9 low-index faces that aren't polar, each in its smallest cell, at chemical potentials midway between those of the film's equilibria with its two neighbouring solids. In rev-vdW-DF2's tests of this slab with Cl, CO and an adatom, a finer k-mesh than the energies' moved an energy of adsorption by up to 0.02 eV (1.8%), a wider cell (where the site was the same) by 0.03 eV (2.3%), and more held layers by 0.09 eV (7.4%), where the percentages are of those energies' mean size. Its outer atoms shift off their symmetric places, in patterns that lie within 0.02 eV a cell of one another. The film is taken to be this form of the crystal, though it may grow in another, or be amorphous.", "method": "Plane-wave PAW DFT in our DFT code. rev-vdW-DF2 made the structures and vibrations, from starts that learned potentials proposed, and r²SCAN+rVV10, optB88-vdW and RPBE are single points on those structures. optB88-vdW is close kin to rev-vdW-DF2, so their agreement shows little, and RPBE has no dispersion, so it binds large fragments too weakly. A star marks what is adsorbed. Each fragment is alone in its cell on a clean face, where a film that grows is crowded and rough. Energies are electronic, with no zero-point energy unless they say so. The slab is Mo24Si60, with its lowest 48 atoms held, in a cell of 1.24 nm² by 25 Å, with a dipole correction. Its k-mesh is 2×2 shifted for structures and 3×3 for energies, which are extrapolated from a Gaussian smearing of 0.2 eV. Each energy had a search for lower electronic states. rev-vdW-DF2's also tested for a magnet, and the other methods have spin only where it found one. Wavenumbers are with the slab held still, so by the reduced mass the stretch of a bond to one of its atoms is too low, by up to about half where that atom is much the lighter. Reactants and products are each at their lowest found, and apart, from runs that aren't among those timed here. Atoms count as bonded within 1.22 times the sum of their covalent radii plus 0.1 Å, and hollows of different stacking aren't told apart.", "search": "The learned potential PET-MAD began 18 scans and 40 guesses with the bonds half made, and refined the lowest, which it also tried at 24 other places. Another learned potential climbed from 32 copies of the lowest tops. DFT tried 2 of the lowest paths, and a lower one may exist. Moves between sites and conformers are taken to be faster than the step. One calculator jumped between all these structures, which is the likely cause of any warning on its trajectory's energy.", "known_errors": ["Against 15 barriers of small molecules on Ru, Rh, Ir and NiAl, derived from measurements (three are those of functionals that match molecular beams, one of them RPBE), the mean absolute error was 0.41 eV (46% of the mean size) in rev-vdW-DF2, 0.50 (55%) in r²SCAN+rVV10, 0.35 (39%) in optB88-vdW and 0.16 (18%) in RPBE. On average rev-vdW-DF2 put the 7 from the gas 0.56 eV (77%) too low, the 5 splittings on the surface 0.29 eV (31%) too low and the 3 recombinations 0.28 eV (22%) too high. In rev-vdW-DF2, 29 differences between them of over 0.2 eV (0.87 on average) were 58% off, and 86% had the right sign. So rev-vdW-DF2 missed our pass mark (0.2 eV and 25%, with differences under 50% off and 85% right in sign). RPBE met it. Trends between faces are barely tested. No measured case had a halogen, a precursor or a large ligand, or was on Mo or a silicide.", "In all 26 whole reactions that were checked against tabulated enthalpies (of metal halides, carbonyls and RuO₄), all four methods put the way from the gaseous precursor to the film too far uphill, by a mean 1.6 to 1.9 eV a molecule (47% to 57% of the mean size). Their spread doesn't show this error, and how it's shared among the steps is unknown.", "A random 162 steps were searched again on PET-MAD alone, about three times as hard and from another seed. In rev-vdW-DF2 its top was over 0.1 eV lower (about 14% of a typical barrier) in 24, and that much higher in 11. Only 10 of the lower ones were converged saddles that lead to the products, and those were at most 0.5 eV lower.", "As a test of the program alone, VASP made r²SCAN+rVV10 single points on the same structures for 1099 steps of smaller fragments without spin. Its barriers differed from our DFT code's by a mean 0.004 eV (0.6% of their mean size), and by at most 0.03."], "outcome": "The top is a saddle that was converged on DFT's forces, with a negative curvature along its mode. DFT relaxations from its two sides gave the structures before and after it. Those could stop at 0.05 eV/Å, so either may be a shelf and no true minimum. The saddle's mode hardly changes the reacting Mo–O distance, so it's mainly another motion, such as a turn, a slide or an approach to the slab.", "top_above_the_reactants_eV": {"rev-vdW-DF2": 1.27, "r²SCAN+rVV10": 1.3, "optB88-vdW": 1.25, "RPBE": 1.48, "range": "0.23 eV, 17% of their mean size (0.05 eV without RPBE)"}, "reaction_energy_eV": {"rev-vdW-DF2": 0.18, "r²SCAN+rVV10": 0.13, "optB88-vdW": 0.16, "RPBE": 0.18, "range": "0.05 eV, 31% of their mean size (0.05 eV without RPBE)", "signs": "agree"}, "rates": {"about": "By transition-state theory, at kT/h over the highest in free energy of the top and the two sides, with no tunnelling, diffusion or count of equivalent paths. Where two fragments meet, a constant is per site, and is to be multiplied by both coverages. The adsorbate's atoms vibrate harmonically on a rigid slab, with imaginary modes and those under 50 cm⁻¹ raised to that, which understates the entropy of what is loosely bound.", "°C": [200, 300, 400], "forward": {"rev-vdW-DF2_zero_point_change_to_the_top_eV": -0.01, "rev-vdW-DF2_prefactor_over_the_top_at_300_°C_per_s": "1.8e+12", "log10_rate_constant_per_s": {"rev-vdW-DF2": [-1.1, 1.2, 2.9], "r²SCAN+rVV10": [-1.5, 0.9, 2.6], "optB88-vdW": [-0.9, 1.4, 3.0], "RPBE": [-3.4, -0.7, 1.2], "range": [2.5, 2.1, 1.8], "range_without_RPBE": [0.6, 0.5, 0.4]}}, "backward": {"rev-vdW-DF2_zero_point_change_to_the_top_eV": -0.03, "rev-vdW-DF2_prefactor_over_the_top_at_300_°C_per_s": "5.2e+12", "log10_rate_constant_per_s": {"rev-vdW-DF2": [1.5, 3.5, 4.9], "r²SCAN+rVV10": [0.6, 2.8, 4.3], "optB88-vdW": [1.5, 3.5, 4.9], "RPBE": [-0.8, 1.6, 3.2], "range": [2.3, 1.9, 1.7], "range_without_RPBE": [0.9, 0.7, 0.6]}}}, "in_rev-vdW-DF2": {"apart": {"Mo(OH)*": "Mo to 2 Mo and 5 Si", "Mo*": "Mo to 2 Mo and 5 Si", "OH*": "O to 1 Si"}, "along_the_path": {"before": {"eV_against_the_top_on_the_structures_mesh": -1.01, "parting_Mo1–O2_Å": 2.29, "bonded": "Mo to 2 Mo and 5 Si; O to 1 Si"}, "top": {"eV_against_the_top_on_the_structures_mesh": 0.0, "parting_Mo1–O2_Å": 4.15, "bonded": "Mo to 2 Mo and 5 Si; O to 2 Si"}, "after": {"eV_against_the_top_on_the_structures_mesh": -0.3, "parting_Mo1–O2_Å": 4.13, "bonded": "Mo to 2 Mo and 5 Si; O to 2 Si"}}, "at_the_top": {"bonds_to_the_slab_Å": {"Mo1–Si(s)": [2.45, 2.47, 2.48, 2.49, 2.5], "Mo1–Mo(s)": [3.23, 3.25], "O2–Si(s)": [1.87, 1.94]}, "own_bonds_Å": {"O2–H3": 0.98}, "bader_charge_e": -0.81, "bader_charges_e": {"Mo1": 0.06, "O2": -1.45, "H3": 0.58}, "work_function_eV": {"clean": 4.58, "with_it": 4.03}, "d_band_centre_of_the_bonded_atoms_when_clean_eV": -0.28, "largest_move_of_a_slab_atom_Å": 0.31, "wavenumbers_cm-1": "372i 142 168 175 186 207 406 794 3581", "structure_Å": "Mo1 0.00 0.00 0.74; O2 1.94 -3.66 0.92; H3 1.98 -3.90 1.87; Si(s) 0.07 0.06 -1.75; Mo(s) -0.72 2.52 -1.15; Mo(s) 2.53 -0.73 -1.17; Si(s) 1.65 1.53 -0.30; Si(s) -1.54 -1.54 -0.48; Si(s) -2.22 0.85 0.15; Si(s) 0.89 -2.22 0.14; Si(s) 1.50 -4.93 -0.39"}}, "run_times": ["a search for a fragment's poses with the learned potential PET-MAD (87 atoms): 224 s on 16 vCPUs (AMD EPYC).", "a search for a step's saddles with the learned potential PET-MAD (87 atoms): 1,396 s on 16 vCPUs (AMD EPYC).", "rev-vdW-DF2 search for a saddle and its ends in our DFT code, with the learned potential PET-MAD choosing the steps (87 atoms): 1,029 s on 16 vCPUs (AMD EPYC).", "rev-vdW-DF2 relaxation of a slab in our DFT code (84 atoms): 23 s on 16 vCPUs (AMD EPYC).", "rev-vdW-DF2 single point on a slab in our DFT code, with a search for lower electronic states, 3 runs (84 to 87 atoms): 16 to 353 s each on 16 vCPUs (AMD EPYC).", "r²SCAN+rVV10 single point on a slab in our DFT code, with a search for lower electronic states, 2 runs (84 to 87 atoms): 92 to 185 s each on 16 vCPUs (AMD EPYC).", "optB88-vdW single point on a slab in our DFT code, with a search for lower electronic states, 2 runs (84 to 87 atoms): 29 to 64 s each on 16 vCPUs (AMD EPYC).", "RPBE single point on a slab in our DFT code, with a search for lower electronic states, 2 runs (84 to 87 atoms): 41 to 49 s each on 16 vCPUs (AMD EPYC).", "searches for saddles and their ends with a learned potential, and not DFT (87 atoms): 27 s on one shared H100.", "rev-vdW-DF2 force constants of an adsorbate by finite differences in our DFT code (87 atoms): 336 s on 16 vCPUs (AMD EPYC)."]}